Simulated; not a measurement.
{"formula": "Ra3P2S8", "space_group": "P-3m1", "property": "refractive index and optical absorption", "method": {"name": "r²SCAN+rVV10 by independent particles, moved to HSE06's gap, without excitons, local fields, phonons or spin–orbit coupling", "program": "dft", "known_error": "In our tests on 54 crystals with direct gaps over 1.2 eV, it missed the refractive index measured below the gap by 3% on average, while Abbe numbers were about a quarter too high, and absorption near the edge was often only half the measured."}, "notes": ["The onsets share the error of HSE06's gap. In our tests on 150 semiconductors to which it gave 1 to 4 eV, HSE06 missed the measured gap by 0.3 eV on average, and was up to about 1 eV too narrow in ionic ones.", "The remaining notes are on the crystal's structure and ground state.", "Nearly all the compounds of Ra from which the hull is built are copies of like elements' compounds, so a missing competing phase is likelier than usual.", "The gap in r²SCAN+rVV10 is typically 20 to 30% too narrow, by our tests."], "structure": {"cell": {"a": 6.723, "c": 8.872}, "sites": [["Ra", "1a", 0, 0, 0], ["Ra", "2d", "1/3", "2/3", 0.3654], ["P", "2d", "1/3", "2/3", 0.7807], ["S", "2d", "1/3", "2/3", 0.0078], ["S", "6i", 0.1706, 0.8294, 0.6928]], "relaxed_in": "r²SCAN+rVV10", "starting_structure": "a guess, made by putting other elements into another crystal's structure, with its cell estimated from like compounds, by learned potentials and a fit to DFT's volumes"}, "values": {"refractive_index_at_long_wavelengths": 2.19, "electronic_permittivity": 4.8, "refractive_index_at_589_nm": 2.27, "refractive_index_at_589_nm_by_polarisation": {"across c": 2.25, "along c": 2.3}, "birefringence_at_long_wavelengths": 0.042, "birefringence_at_589_nm": 0.046, "abbe_number": 22, "onset_of_direct_absorption_at_1_per_μm_eV": 3.8, "onset_above_band_gap_eV": 0.68, "onset_of_direct_absorption_at_10_per_μm_eV": 4.54, "direct_absorption_at_589_nm_per_μm": 0, "efficiency_of_an_ideal_solar_cell_0.5_μm_thick_by_direct_absorption_percent": 0.4}, "ground_state": {"method": "r²SCAN+rVV10", "program": "dft", "energy_above_hull_meV_per_atom": 0, "magnetic_order": "none"}, "notes_on_the_results": {"notes": ["Every transition is moved up by 0.72 eV, which makes the least direct gap 3.13 eV, as in HSE06. That is also its band gap, to within 0.02 eV.", "The transition across r²SCAN+rVV10's least direct gap, at A, is forbidden or nearly so: its Kane energy 2|p|²/m is under 0.01 eV. The first transition at that point whose mean Kane energy is 1 eV or more lies 1.11 eV higher.", "Direct absorption that is under 1 per μm, but can still matter in a thick piece, begins at the least direct gap of 3.13 eV.", "Some polarisation reaches 1 per μm at 3.79 eV, and at 3.88 eV all of them do, a spread of 0.10 eV. By axis, it is first reached at 3.79 eV across c and 3.88 eV along c.", "Up to 10 eV, the mean ε₂, smoothed by 0.1 eV, has peaks of 8.2 at 7.1 eV and 7.6 at 8.5 eV.", "Sunlight (AM1.5G) offers 1.3 mA/cm² above the band gap of 3.12 eV, of which a film 500 nm thick on a mirror, with no reflection at its front, absorbs 0.2. With only the radiative loss of a perfect absorber with that gap, a film's efficiency would be 0.4%."]}, "run_times": {"this_property": ["HSE06 single point with band energies (13 atoms, 36 k-points, bands at 2 k-points): 32 s on 32 vCPUs (Intel Xeon).", "r²SCAN+rVV10 single point with independent-particle optics, 2 runs (13 atoms, 72 k-points): 52 s (1 k-point for the optics, 39 empty bands) and 15 min (78 empty bands, k·p interpolation between the k-points) on 4 vCPUs (Intel Xeon).", "Together these used 79 vCPU-minutes."]}}